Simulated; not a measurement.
{"step": "Ru(dmpd)* + O* → Ru* + CH3C(CH2)CHC(CH3)CH2O*", "abbreviations": {"dmpd": "2,4-dimethylpentadienyl, C7H11"}, "face": "Ru(0001)", "about": "Part of a network of reactions for the thermal atomic layer deposition of Ru on itself. The slab was cut from the crystal at rev-vdW-DF2's lattice (a = 2.711, c = 4.276 Å), and is 6.4 Å thick, with its lowest 50% of atoms held. In rev-vdW-DF2's tests of this slab with Cl, CO and an adatom, a finer k-mesh than the energies' moved an energy of adsorption by up to 0.01 eV (0.5%), a wider cell (where the site was the same) by 0.01 eV (0.6%), and more held layers by 0.07 eV (3.3%), where the percentages are of those energies' mean size.", "method": "Plane-wave PAW DFT in our DFT code. rev-vdW-DF2 made the structures and vibrations, from starts that learned potentials proposed, and r²SCAN+rVV10, optB88-vdW and RPBE are single points on those structures. optB88-vdW is close kin to rev-vdW-DF2, so their agreement shows little, and RPBE has no dispersion, so it binds large fragments too weakly. A star marks what is adsorbed. Each fragment is alone in its cell on a clean face, where a film that grows is crowded and rough. Energies are electronic, with no zero-point energy unless they say so. The slab is Ru64, with its lowest 32 atoms held, in a cell of 1.02 nm² by 25 Å, with a dipole correction. Its k-mesh is 2×2 shifted for structures and 3×3 shifted for energies, which are extrapolated from a Gaussian smearing of 0.2 eV. Each energy had a search for lower electronic states. rev-vdW-DF2's also tested for a magnet, and the other methods have spin only where it found one. Wavenumbers are with the slab held still, so by the reduced mass the stretch of a bond to one of its atoms is too low, by up to about half where that atom is much the lighter. Reactants and products are each at their lowest found, and apart, from runs that aren't among those timed here. Atoms count as bonded within 1.22 times the sum of their covalent radii plus 0.1 Å, and hollows of different stacking aren't told apart.", "search": "The learned potential PET-MAD began 64 scans, and refined the lowest. Another learned potential climbed from 32 copies of the lowest tops. DFT tried 1 of the lowest paths, and a lower one may exist. Moves between sites and conformers are taken to be faster than the step. One calculator jumped between all these structures, which is the likely cause of any warning on its trajectory's energy.", "known_errors": ["Against 15 barriers of small molecules on Ru, Rh, Ir and NiAl, derived from measurements (three are those of functionals that match molecular beams, one of them RPBE), the mean absolute error was 0.41 eV (46% of the mean size) in rev-vdW-DF2, 0.50 (55%) in r²SCAN+rVV10, 0.35 (39%) in optB88-vdW and 0.16 (18%) in RPBE. On average rev-vdW-DF2 put the 7 from the gas 0.56 eV (77%) too low, the 5 splittings on the surface 0.29 eV (31%) too low and the 3 recombinations 0.28 eV (22%) too high. In rev-vdW-DF2, 29 differences between them of over 0.2 eV (0.87 on average) were 58% off, and 86% had the right sign. So rev-vdW-DF2 missed our pass mark (0.2 eV and 25%, with differences under 50% off and 85% right in sign). RPBE met it. Trends between faces are barely tested. No measured case had a halogen, a precursor or a large ligand, or was on Mo or a silicide.", "In all 26 whole reactions that were checked against tabulated enthalpies (of metal halides, carbonyls and RuO₄), all four methods put the way from the gaseous precursor to the film too far uphill, by a mean 1.6 to 1.9 eV a molecule (47% to 57% of the mean size). Their spread doesn't show this error, and how it's shared among the steps is unknown.", "A random 162 steps were searched again on PET-MAD alone, about three times as hard and from another seed. In rev-vdW-DF2 its top was over 0.1 eV lower (about 14% of a typical barrier) in 24, and that much higher in 11. Only 10 of the lower ones were converged saddles that lead to the products, and those were at most 0.5 eV lower.", "As a test of the program alone, VASP made r²SCAN+rVV10 single points on the same structures for 1099 steps of smaller fragments without spin. Its barriers differed from our DFT code's by a mean 0.004 eV (0.6% of their mean size), and by at most 0.03."], "outcome": "The top is a saddle that was converged on DFT's forces, with a negative curvature along its mode. DFT relaxations from its two sides gave the structures before and after it. Those could stop at 0.05 eV/Å, so either may be a shelf and no true minimum. It's the highest point of a path of several stages, not all of which DFT followed. The saddle's mode hardly changes the reacting Ru–C or C–O distance, so it's mainly another motion, such as a turn, a slide or an approach to the slab.", "top_above_the_reactants_eV": {"rev-vdW-DF2": 2.39, "r²SCAN+rVV10": 2.49, "optB88-vdW": 2.4, "RPBE": 2.54, "range": "0.15 eV, 6% of their mean size (0.10 eV without RPBE)"}, "reaction_energy_eV": {"rev-vdW-DF2": 0.8, "r²SCAN+rVV10": 0.89, "optB88-vdW": 0.84, "RPBE": 1.12, "range": "0.32 eV, 35% of their mean size (0.09 eV without RPBE)", "signs": "agree"}, "rates": {"about": "By transition-state theory, at kT/h over the highest in free energy of the top and the two sides, with no tunnelling, diffusion or count of equivalent paths. Where two fragments meet, a constant is per site, and is to be multiplied by both coverages. The adsorbate's atoms vibrate harmonically on a rigid slab, with imaginary modes and those under 50 cm⁻¹ raised to that, which understates the entropy of what is loosely bound.", "°C": [200, 300, 400], "forward": {"rev-vdW-DF2_zero_point_change_to_the_top_eV": -0.01, "rev-vdW-DF2_prefactor_over_the_top_at_300_°C_per_s": "2.1e+12", "log10_rate_constant_per_s": {"rev-vdW-DF2": [-12.9, -8.5, -5.4], "r²SCAN+rVV10": [-14.1, -9.5, -6.2], "optB88-vdW": [-13.1, -8.7, -5.6], "RPBE": [-14.6, -9.9, -6.6], "range": [1.7, 1.4, 1.2], "range_without_RPBE": [1.2, 1.0, 0.8]}}, "backward": {"rev-vdW-DF2_zero_point_change_to_the_top_eV": -0.06, "rev-vdW-DF2_prefactor_over_the_top_at_300_°C_per_s": "9.5e+12", "log10_rate_constant_per_s": {"rev-vdW-DF2": [-3.4, -0.5, 1.6], "r²SCAN+rVV10": [-3.5, -0.6, 1.5], "optB88-vdW": [-3.1, -0.2, 1.8], "RPBE": [-1.5, 1.0, 2.8], "range": [2.0, 1.6, 1.3], "range_without_RPBE": [0.4, 0.4, 0.3]}}}, "in_rev-vdW-DF2": {"apart": {"Ru(dmpd)*": "Ru to 4 Ru; C to 1 Ru; C to 3 Ru", "O*": "O to 3 Ru", "Ru*": "Ru to 3 Ru", "CH3C(CH2)CHC(CH3)CH2O*": "C to 3 Ru; C to 1 Ru (×2); C to 2 Ru; O to 2 Ru"}, "along_the_path": {"before": {"eV_against_the_top_on_the_structures_mesh": -0.8, "parting_Ru1–C10_Å": 2.12, "forming_C2–O20_Å": 1.45, "bonded": "Ru to 3 Ru; O to 1 Ru"}, "top": {"eV_against_the_top_on_the_structures_mesh": 0.0, "parting_Ru1–C10_Å": 2.11, "forming_C2–O20_Å": 1.44, "bonded": "Ru to 4 Ru; C to 2 Ru; H to 1 Ru; O to 1 Ru"}, "after": {"eV_against_the_top_on_the_structures_mesh": -0.2, "parting_Ru1–C10_Å": 2.1, "forming_C2–O20_Å": 1.42, "bonded": "Ru to 4 Ru; C to 1 Ru (×2); C to 2 Ru; H to 1 Ru; O to 1 Ru"}}, "at_the_top": {"bonds_to_the_slab_Å": {"Ru1–Ru(s)": [2.3, 2.35, 2.69, 2.96], "C13–Ru(s)": [2.2, 2.48], "H15–Ru(s)": [2.0], "O20–Ru(s)": [2.23]}, "own_bonds_Å": {"Ru1–C5": 2.34, "C2–C5": 1.53, "C5–C6": 1.51, "Ru1–C10": 2.11, "C5–C10": 1.49, "Ru1–C12": 2.41, "C10–C12": 1.43, "C12–C13": 1.48, "C13–H15": 1.14, "C12–C16": 1.51, "Ru1–O20": 2.06, "C2–O20": 1.44}, "bader_charge_e": -0.5, "bader_charges_e": {"Ru1": 0.41, "C2": 0.46, "C5": -0.13, "C6": 0.0, "C10": -0.15, "C12": -0.06, "C13": -0.22, "C16": 0.03, "O20": -0.95}, "work_function_eV": {"clean": 5.3, "with_it": 4.04}, "d_band_centre_of_the_bonded_atoms_when_clean_eV": -1.46, "largest_move_of_a_slab_atom_Å": 0.27, "wavenumbers_cm-1": "75i 74 87 103 126 136 160 180 192 218 265 272 293 302 320 360 399 411 448 499 552 607 648 731 791 837 898 900 931 976 989 998 1040 1095 1103 1149 1181 1200 1260 1269 1322 1328 1354 1377 1388 1412 1427 1437 1440 2487 2558 2685 2844 2866 2873 2917 2981 2984 3018 3023", "structure_Å": "Ru1 0.00 0.00 1.69; C2 2.34 0.77 2.75; H3 2.71 0.67 3.80; H4 3.24 1.10 2.15; C5 1.20 1.78 2.62; C6 1.62 3.21 2.83; H7 0.78 3.93 2.78; H8 2.43 3.54 2.13; H9 2.08 3.32 3.84; C10 -0.01 1.30 3.34; H11 0.14 0.69 4.25; C12 -1.35 1.56 2.93; C13 -1.78 2.61 1.98; H14 -2.75 3.04 2.30; H15 -1.05 3.48 1.98; C16 -2.46 0.95 3.76; H17 -3.34 0.73 3.14; H18 -2.14 0.02 4.26; H19 -2.77 1.67 4.54; O20 1.89 -0.53 2.31; Ru(s) 1.97 -0.97 0.12; Ru(s) 0.66 1.59 0.08; Ru(s) -0.99 -1.15 -0.04; Ru(s) -2.10 1.43 0.15; Ru(s) -0.79 3.75 0.02"}}, "run_times": ["a search for a fragment's poses with the learned potential PET-MAD (83 atoms): 291 s on 16 vCPUs (AMD EPYC).", "a search for a step's saddles with the learned potential PET-MAD (84 atoms): 3,241 s on 16 vCPUs (AMD EPYC).", "rev-vdW-DF2 search for a saddle and its ends in our DFT code, with the learned potential PET-MAD choosing the steps (84 atoms): 1,333 s on 16 vCPUs (AMD EPYC).", "rev-vdW-DF2 relaxation of a slab in our DFT code (64 atoms): 29 s on 16 vCPUs (AMD EPYC).", "rev-vdW-DF2 single point on a slab in our DFT code, with a search for lower electronic states, 3 runs (64 to 84 atoms): 18 to 344 s each on 16 vCPUs (AMD EPYC).", "r²SCAN+rVV10 single point on a slab in our DFT code, with a search for lower electronic states, 2 runs (64 to 84 atoms): 115 to 216 s each on 16 vCPUs (AMD EPYC).", "optB88-vdW single point on a slab in our DFT code, with a search for lower electronic states, 2 runs (64 to 84 atoms): 35 to 66 s each on 16 vCPUs (AMD EPYC).", "RPBE single point on a slab in our DFT code, with a search for lower electronic states, 2 runs (64 to 84 atoms): 31 to 59 s each on 16 vCPUs (AMD EPYC).", "searches for saddles and their ends with a learned potential, and not DFT (84 atoms): 28 s on one shared H100.", "rev-vdW-DF2 force constants of an adsorbate by finite differences in our DFT code, 4 runs (84 atoms): 512 to 720 s each on 16 vCPUs (AMD EPYC)."]}